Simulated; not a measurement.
{"reaction": "[Pb(NEtMe)2]2 → 2 Pb(NEtMe)2", "what": "Splitting the dimer of bis(ethylmethylamido)lead, in the gas", "ligands": {"NEtMe": "ethylmethylamido"}, "about": "Each species is calculated as one uncharged molecule in vacuum, in its lowest form found, whatever its form in a real solid, liquid or vapour. Molecules are chosen to fill series, and some have never been made.", "series": ["Splitting the dimer of M(NEtMe)2, in the gas", "Splitting the dimer of PbZ2, in the gas"], "method": {"program": "The DFT code, in Gaussian basis sets, with all electrons and scalar relativity (X2C).", "structures": "Shapes, conformers and spins were searched with the learned potential OrbMol-v2. The lowest few of each spin were then relaxed in PBE0-D3(BJ), which also gave the harmonic vibrations. That used x2c-TZVPPall on C and H, and the energies' basis on other atoms.", "energies": "Single points on those structures, each with a search for lower electronic states, in x2c-TZVPPall (quadruple zeta from K on) with added diffuse functions, and with no counterpoise correction. Open shells are unrestricted, and so is a singlet where that lowers it. Each species has the spin that is lowest in ωB97M-V, which is the main method. ωB97M(2) is a double hybrid.", "thermal_terms": "An ideal gas at 1 bar, of rigid rotors with PBE0-D3(BJ)'s unscaled harmonic vibrations. The entropy of modes under about 100 cm⁻¹ is damped by Grimme's formula. Only one conformer counts, so entropies and free energies of floppy molecules are rough. All the methods share these terms, and the spin–orbit shift.", "charges_and_bond_orders": "Intrinsic charges and spin populations come from the DFT code's own form of intrinsic atomic orbitals, and bond orders are Wiberg–Mayer indices in similar orbitals.", "spin_orbit_coupling": "Its shift is that of self-consistent two-component PBE0, in a triple-zeta basis with spin–orbit core potentials on heavy atoms. A light degenerate radical has its first-order lowering instead, and a free F, Cl or Br atom has its hydride's shift plus that lowering (an atom's from the DFT code's built-in PBE atom)."}, "check_against_measurements": "This reaction counts as unchecked, as the check had too few cases like it. On 20 measured enthalpies of splitting dimers (halides of Li, Na, K, Al, Ga, In, Sn and Fe, and Al2Me6), ωB97M-V is off by a mean of 5 kJ/mol (3.1%), and passes the marks that were set beforehand.", "check_of_the_search": "Of 139 random reactions that were searched again, with 2.5 times the effort and other random starts, 0 of 263 species and 2 of 32 saddles came out over 4 kJ/mol lower. The largest fall in a barrier was 41 kJ/mol (13%). The reaction enthalpies moved by a mean of 0.1 kJ/mol (0.04%). That leaves out 1 whose repeat hadn't ended.", "products_less_reactants": {"enthalpy_at_298_K_kJ_per_mol": {"ωB97M-V": 143.4, "PBE0-D3(BJ)": 133.2, "r²SCAN-D4": 129.6, "ωB97M(2)": 140.6}, "agreement": "The 4 values agree on its sign. They span 14 kJ/mol, or 10% of ωB97M-V's.", "its_parts_kJ_per_mol": {"ωB97M-V electronic energy": 152.6, "spin–orbit shift": -3.6, "PBE0-D3(BJ) zero-point energy": -5.0, "heating to 298 K": -0.6}, "PBE0-D3(BJ)_entropy_at_298_K_J_per_mol_K": 210, "ωB97M-V_Gibbs_energy_at_1_bar_kJ_per_mol": {"298 K": 81, "500 K": 38, "700 K": -4}, "D3(BJ)_dispersion's_part_of_PBE0's_value_kJ_per_mol": 47.9}, "ceilings_on_the_rate": {"method": "A rough ceiling, as no path was searched: the equilibrium constant, times the rate at which the two products would rejoin if every collision of hard spheres 5 Å across did so, and at most kT/h. A barrier to rejoining, a change of spin or the need to line up makes the real rate lower, perhaps by powers of ten. It's the forward rate alone, in the high-pressure limit, so a small molecule at a reactor's pressure can be far slower, and a surface far faster. The rates aren't checked against measurements, and an error of 10 kJ/mol changes one 8-fold at 300 °C. The methods share their entropies, whose error can be tenfold too, and isn't in the spread.", "200 °C": {"log10_of_the_rate_per_s": {"ωB97M-V": 4.4, "PBE0-D3(BJ)": 5.5, "r²SCAN-D4": 5.9, "ωB97M(2)": 4.7}, "spread_across_methods_in_powers_of_ten": 1.5, "in_ωB97M-V": {"set_by": "the products' parting", "ΔH_kJ_per_mol": 141, "log10_of_the_prefactor_of_exp(−ΔH/RT)_per_s": 19.9}}, "300 °C": {"log10_of_the_rate_per_s": {"ωB97M-V": 7.1, "PBE0-D3(BJ)": 8.0, "r²SCAN-D4": 8.4, "ωB97M(2)": 7.4}, "spread_across_methods_in_powers_of_ten": 1.3, "in_ωB97M-V": {"set_by": "the products' parting", "ΔH_kJ_per_mol": 139, "log10_of_the_prefactor_of_exp(−ΔH/RT)_per_s": 19.8}}, "400 °C": {"log10_of_the_rate_per_s": {"ωB97M-V": 9.0, "PBE0-D3(BJ)": 9.8, "r²SCAN-D4": 10.1, "ωB97M(2)": 9.2}, "spread_across_methods_in_powers_of_ten": 1.1, "in_ωB97M-V": {"set_by": "the products' parting", "ΔH_kJ_per_mol": 137, "log10_of_the_prefactor_of_exp(−ΔH/RT)_per_s": 19.7}}}, "species": [{"species": "[Pb(NEtMe)2]2", "name": "bis(ethylmethylamido)lead dimer", "formula": "C12H32N4Pb2", "spin": "singlet", "starts_relaxed": {"by the learned potential": 80, "by DFT, until clearly higher": 3}, "in_PBE0-D3(BJ)": {"bonds_to_the_centre": [{"ligand": "NEtMe", "count": 1, "binds": "bridging", "distances_Å": {"Pb–N": [2.367, 2.384]}, "sum_of_those_bonds'_orders": 1.07, "ligand's_intrinsic_charge_e": -0.27}, {"ligand": "NEtMe", "count": 2, "distances_Å": {"Pb–N": 2.175}, "bond_order": 0.86, "relaxed_force_constant_N_per_m": 189, "ligand's_intrinsic_charge_e": -0.4}, {"ligand": "NEtMe", "count": 1, "binds": "bridging", "distances_Å": {"Pb–N": [2.386, 2.39]}, "sum_of_those_bonds'_orders": 1.04, "ligand's_intrinsic_charge_e": -0.28}], "angles_degrees": {"N–Pb–N": [79, 99, 104]}, "distance_between_the_centres_Å": 3.621, "bond_order_between_the_centres": 0.03, "centre's_charge_e": {"intrinsic": 0.68, "Bader": 1.07}, "dipole_moment_D": 0.59, "highest_filled_level_eV": -5.31, "orbital_gap_eV": 4.6, "zero_point_energy_kJ_per_mol": 1154.6, "entropy_at_298_K_J_per_mol_K": 761, "strongest_harmonic_infrared_bands_[cm⁻¹,km/mol]": [[1012, 189], [2933, 334], [2984, 166], [2996, 130], [3049, 191]], "atoms_Å": "Pb 0.000 0.000 0.000; C -4.364 1.051 -0.969; C -3.004 0.909 -0.306; N -1.870 0.829 -1.224; C -1.639 2.116 -1.862; H -5.148 1.107 -0.210; H -4.574 0.185 -1.600; H -4.435 1.954 -1.577; H -2.849 1.753 0.384; H -3.013 0.008 0.312; H -1.378 2.886 -1.125; H -2.512 2.471 -2.423; H -0.811 2.052 -2.569; C 1.636 3.910 -1.367; C 1.792 2.394 -1.429; N 1.337 1.696 -0.258; C 2.179 1.932 0.887; H 2.222 4.340 -0.553; H 1.979 4.370 -2.298; H 0.592 4.184 -1.210; H 1.249 2.029 -2.304; H 2.856 2.168 -1.624; H 1.876 1.301 1.730; H 3.240 1.710 0.682; H 2.135 2.969 1.249; Pb -1.950 -0.794 -2.946; C 2.648 -0.811 -2.537; C 1.206 -0.778 -3.014; N 0.218 -1.223 -2.037; C 0.396 -2.634 -1.729; H 3.308 -0.393 -3.299; H 2.765 -0.220 -1.626; H 2.984 -1.829 -2.335; H 1.120 -1.393 -3.925; H 0.957 0.243 -3.316; H 0.404 -3.244 -2.643; H 1.334 -2.838 -1.198; H -0.423 -2.993 -1.107; C -4.241 -2.634 0.317; C -2.921 -2.677 -0.445; N -3.015 -2.317 -1.833; C -3.707 -3.298 -2.626; H -4.688 -1.639 0.262; H -4.088 -2.888 1.369; H -4.960 -3.345 -0.093; H -2.497 -3.693 -0.335; H -2.211 -2.009 0.055; H -3.673 -3.032 -3.688; H -4.771 -3.395 -2.367; H -3.262 -4.303 -2.533"}}, {"species": "Pb(NEtMe)2", "name": "bis(ethylmethylamido)lead", "formula": "C6H16N2Pb", "spin": "singlet", "spins_tried": ["singlet", "triplet"], "starts_relaxed": {"by the learned potential": 38, "by DFT, until clearly higher": 6}, "in_PBE0-D3(BJ)": {"bonds_to_the_centre": [{"ligand": "NEtMe", "count": 2, "distances_Å": {"Pb–N": 2.139}, "bond_order": 0.97, "relaxed_force_constant_N_per_m": 230, "ligand's_intrinsic_charge_e": -0.33}], "angles_degrees": {"N–Pb–N": [98]}, "centre's_charge_e": {"intrinsic": 0.66, "Bader": 1.0}, "dipole_moment_D": 0.73, "highest_filled_level_eV": -5.46, "orbital_gap_eV": 3.93, "zero_point_energy_kJ_per_mol": 574.8, "entropy_at_298_K_J_per_mol_K": 486, "strongest_harmonic_infrared_bands_[cm⁻¹,km/mol]": [[1016, 162], [2951, 234], [2961, 246], [2995, 80], [3119, 162]], "atoms_Å": "Pb 0.000 0.000 0.000; C -3.784 -1.292 0.978; C -2.692 -0.356 1.482; N -1.357 -0.891 1.393; C -1.078 -1.931 2.345; H -3.615 -1.546 -0.071; H -3.805 -2.222 1.550; H -4.768 -0.826 1.067; H -2.917 -0.080 2.525; H -2.740 0.576 0.904; H -0.010 -2.148 2.373; H -1.379 -1.621 3.357; H -1.599 -2.877 2.134; C 3.796 -1.546 0.404; C 2.699 -1.371 -0.639; N 1.367 -1.638 -0.158; C 1.097 -3.030 0.078; H 3.824 -2.568 0.783; H 3.627 -0.877 1.251; H 4.777 -1.323 -0.023; H 2.739 -0.341 -1.017; H 2.923 -2.021 -1.501; H 1.398 -3.636 -0.791; H 0.030 -3.192 0.236; H 1.624 -3.442 0.951"}}], "notes_on_the_results": {"remarks": ["The dimer is bridged by 2 NEtMe."]}, "run_times": ["search over shapes, conformers and spins, with the learned potential OrbMol-v2, 2 runs (25 to 50 atoms): 180 to 607 s each on 4 vCPUs (AMD EPYC, Intel Xeon).", "PBE0-D3(BJ) relaxations and vibrations, in the DFT code (50 atoms): 1,576 s on 32 vCPUs (AMD EPYC).", "single points in four functionals, with PBE0's charges and bond orders, in the DFT code (50 atoms): 407 s on 32 vCPUs (AMD EPYC).", "PBE0-D3(BJ) relaxations and vibrations, in the DFT code (25 atoms): 676 s on 16 vCPUs (AMD EPYC).", "single points in four functionals, with PBE0's charges and bond orders, in the DFT code (25 atoms): 114 s on 16 vCPUs (AMD EPYC).", "PBE0 single points without and with spin–orbit coupling, in the DFT code (50 atoms): 103 s on 16 vCPUs (Intel Xeon).", "PBE0 single points without and with spin–orbit coupling, in the DFT code (25 atoms): 21 s on 8 vCPUs (AMD EPYC)."]}